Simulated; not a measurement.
{"formula": "Ca2ThH8", "space_group": "Immm", "property": "effective masses", "method": {"name": "r²SCAN without spin–orbit coupling or phonons, as the bare bands' conductivity masses, averaged over each edge's carriers at 300 K", "program": "The DFT code and BoltzTraP2 26.3.1", "known_error": "We have no test on the bands of thorium, whose masses depend strongly on the functional."}, "notes": ["A carrier's mass is the harmonic mean over directions.", "The distance to the next band is the least at one k-point, among the states within 0.1 eV of the edge.", "In reality an actinide's 5f bands are much changed by spin–orbit coupling and by correlation, which are left out, so the figures for any edge that is made of them are only a rough guide.", "Coordinates of k are in the reciprocal axes of the conventional cell.", "The remaining notes are on the crystal's structure and ground state.", "The gap in r²SCAN is typically 20 to 30% too narrow, by our tests."], "values": {"electron_mass_mₑ": 0.79, "electron_masses_by_direction_mₑ": {"along a": 0.44, "along b": 0.76, "along c": 5.1}, "electron_density_of_states_mass_mₑ": 1.7, "effective_density_of_conduction_states_at_300_K_per_cm3": 5.4e+19, "conduction_bottom_at": "zone-boundary point k = (0.5, 0, 0.5)", "distance_to_the_next_conduction_band_eV": 1.53, "hole_mass_mₑ": 0.61, "hole_masses_by_direction_mₑ": {"along a": 0.34, "along b": 0.72, "along c": 1.7}, "hole_density_of_states_mass_mₑ": 1.2, "effective_density_of_valence_states_at_300_K_per_cm3": 3.1e+19, "valence_top_at": "near k = (0, 0.61, 0)", "distance_to_the_next_valence_band_eV": 0.52}, "structure": {"cell": {"a": 3.653, "b": 5.645, "c": 11.299}, "sites": [["Ca", "4i", 0, 0, 0.3209], ["Th", "2a", 0, 0, 0], ["H", "4h", 0, 0.2245, 0.5], ["H", "4j", 0.5, 0, 0.139], ["H", "8l", 0, 0.2637, 0.1557]], "relaxed_in": "r²SCAN", "starting_structure": "a calculated one from the Alexandria database"}, "ground_state": {"method": "r²SCAN", "program": "dft", "energy_above_hull_meV_per_atom": 0, "magnetic_order": "none"}, "run_times": {"this_property": ["r²SCAN single point with band energies, 3 runs (11 atoms, 80 k-points): from 3 s (bands at 1 k-point) to 6 s (bands at 77 k-points) on 4 vCPUs (AMD EPYC), summing to 13 s.", "r²SCAN single point with band energies, 4 runs (11 atoms, 80 k-points): from 5 s (bands at 320 k-points) to 8 s (bands at 281 k-points) on 16 vCPUs (AMD EPYC), summing to 26 s.", "BoltzTraP2, band interpolation and Boltzmann transport (11 atoms, 2 bands, 645 irreducible k-points): 28 s on 4 vCPUs (Intel Xeon).", "Together these used 9.7 vCPU-minutes."]}}